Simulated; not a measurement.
{"formula": "MgCo4P2", "space_group": "P4_2/mnm", "property": "magnetic ground state among collinear orders", "method": {"name": "r²SCAN", "program": "dft", "known_error": "On metals of V to Ni other than oxides and halides in our tests, it told rightly whether a magnet has a net moment or is an antiferromagnet in 82 of 96, made strong magnets' net moments 14% too large on average, and gave moments to 13 of 22 that have no magnetic order. Its competing phases and elements may have used any of our builds. Put on one zero, their energies agreed within 0.13 meV per atom in nine of ten, but about one magnetic run in fifty ended in another state."}, "notes": ["The moments are spins alone, and a site's is that within a sphere whose radius is about 0.4 of its atom's shortest bond.", "r²SCAN puts the magnetic metals Cr, Fe and Co too low in energy beside many of their compounds, so one that has been made can seem unstable, most of all where that element is among its competing phases.", "Plain r²SCAN's moments in the antiferromagnetic metals that we tested were about right where the measured ones are large, but 1 to 2 μB too high where those are about 2 μB or less. Plain r²SCAN also gives moments, small or large, to many metals that have no magnetic order."], "caution": "Some of these results are doubtful; see the notes after them.", "values": {"magnetic_order": "antiferromagnetic", "kind_of_order_is_decided_in_this_method": true, "net_moment_μB_per_formula_unit": 0.0, "site_moments_μB": {"Co": [0.8, -0.8]}, "list_of_orders": [{"order": "the ground state's order (spins opposed in none of the Co–Co pairs at 2.47 Å, none at 2.50 Å, all at 2.54 Å and all at 3.94 Å)", "energy_meV_per_magnetic_atom": -18.2}, {"order": "parallel spins (0.4 μB on Co)", "energy_meV_per_magnetic_atom": 0}, {"order": "spins opposed in half of the Co–Co pairs at 2.47 Å, all at 2.50 Å, none at 2.54 Å and all at 3.94 Å (0.5 μB on Co)", "energy_meV_per_magnetic_atom": 0.5}, {"order": "spins opposed in half of the Co–Co pairs at 2.47 Å, all at 2.50 Å, all at 2.54 Å and all at 3.94 Å (0.5 μB on Co)", "energy_meV_per_magnetic_atom": 2.6}]}, "structure": {"cell": {"a": 6.858, "c": 3.492}, "sites": [["Mg", "2a", 0, 0, 0], ["Co", "8i", 0.1664, 0.5735, 0], ["P", "4f", 0.2682, 0.2682, 0]], "relaxed_in": "r²SCAN", "starting_structure": "a calculated one from the Alexandria database"}, "ground_state": {"method": "r²SCAN", "program": "dft", "energy_above_hull_meV_per_atom": 94}, "notes_on_the_results": {"notes": ["By their coarse meshes of k-points, the list's energies can be several meV off.", "Spins are parallel out to 2.48 Å, and opposed in all of the Co–Co pairs at 2.52 Å and in none at 3.49 Å.", "This is the lowest state found from 38 collinear starts. The list's distances and energies, per Co, are from rougher runs with fewer k-points, on the structure relaxed from parallel spins. With the two compared states relaxed and with the full k-points, this state lies 21 meV per Co below parallel spins. The list leaves out further states, from +4.9 up."]}}